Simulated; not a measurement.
{"formula": "PbNiCr2O8", "space_group": "P-3m1", "property": "Bader charges", "method": {"name": "r²SCAN+U (U = 2.4 eV on Ni and 1 eV on Cr), with Bader's analysis of the density", "program": "our DFT code", "known_error": "In our tests on over 100 crystals, our DFT code's and VASP's mean charges of an element differed by 0.01 e in the median, and by about 0.3 e at most, in perchlorates, where our DFT code's match a calculation with all the electrons."}, "notes": ["Sites are numbered by element in the order of the structure's list, and are given only where an element's atoms differ by 0.05 e or more.", "A Bader charge is not an oxidation state: in a salt it's usually smaller, and in an alloy it also counts how the atoms share the space.", "Our own script averages the atoms' charges, and gives any maximum of the density on a bond between two like atoms of a non-metal or metalloid to those atoms.", "The values leave out spin–orbit coupling.", "The remaining notes are on the crystal's structure and ground state.", "In our tests on oxides of divalent Mn or Ni, the gap in r²SCAN with a U was mostly too narrow, by up to 1.8 eV.", "With spin–orbit coupling a gap in r²SCAN+U is usually too narrow, so it needn't be nearer the real one than the gap without.", "r²SCAN+U can choose the wrong magnetic order, or give one to a crystal that really has none."], "caution": "The crystal's structure or ground state is in some doubt; see the notes after the results.", "structure": {"cell": {"a": 5.431, "c": 6.723}, "sites": [["Pb", "1a", 0, 0, 0], ["Ni", "1b", 0, 0, 0.5], ["Cr", "2d", "1/3", "2/3", 0.2358], ["O", "2d", "1/3", "2/3", 0.9955], ["O", "6i", 0.1664, 0.8336, 0.311]], "relaxed_in": "r²SCAN+U (U = 2.4 eV on Ni and 1 eV on Cr)", "starting_structure": "a calculated one from the Alexandria database"}, "values": {"mean_charges_e": {"Pb": 1.6, "Ni": 1.49, "Cr": 2.21, "O": -0.94}, "charges_of_unlike_sites_e": {"O1": -0.86, "O2": -0.96}, "mean_basin_volumes_Å3": {"Pb": 20.3, "Ni": 8.5, "Cr": 7.2, "O": 15.5}}, "ground_state": {"method": "r²SCAN+U", "program": "our DFT code", "energy_above_hull_meV_per_atom": 35, "magnetic_order": "ferromagnetic", "kind_of_order_is_decided_in_this_method": false}, "notes_on_the_results": {"notes": ["The basins leave out 3% of the cell, where the density is under 0.001 electrons per bohr³.", "The remaining notes are on the crystal's structure and ground state.", "The magnetic order is undecided, since the lowest states are too close to rank with confidence."]}, "run_times": {"this_property": ["Our DFT code, r²SCAN+U single point with Bader charges (12 atoms, 288 k-points, spin-polarised): 45 s on 4 vCPUs (Intel Xeon)."]}}